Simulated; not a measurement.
{"material": "amorphous SiO₂/largely crystalline HfO₂ with an oxide layer of 50% Ga and 50% Sn", "family": "dipole layers between amorphous silica and largely crystalline hafnia", "design": {"dopant": "Sn", "codopant": "Ga", "share": 50}, "added_cations_1e14_per_cm2": {"Ga": 3.63, "Sn": 3.63}, "method": "Learned potentials made this structure. NEP89 quenched the two films, and PET-MAD relaxed them, and then, with every mass set to 25 u, melted the middle of the stack at 5000 K, held it at 3200 K for 4.5 ps, cooled it to 1400 K in 9 ps and then to 100 K, and relaxed it. r²SCAN at 500 eV (PAW, Γ point, dipole correction) then relaxed it for up to 12 steps, towards 0.12 eV/Å. Atoms tagged 0 stayed where the potentials put them, and those tagged 2 moved as one body. The undoped stacks' and crystalline oxides' values were calculated beforehand in the DFT code, with the same PAW files. A threshold shift is the vacuum step of a blank, which is the same stack with a layer of HfO₂, less this stack's.", "check_against_measurements": "This method missed its check: for six elements, differences between mean shifts were 0.32 V off, where 0.25 was allowed and predicting no change gives 0.44. That supports a large change's direction, and not its size. The other quantities are unchecked. No measured shift was compared for Ga. No measured shift was compared for Sn.", "limits": "There is no silicon channel, gate metal or fixed charge, and the layer was put at the interface by hand. The potentials have no explicit long-range electrostatics. PET-MAD's energies favour large dipoles more than r²SCAN's do, so it probably exaggerates differences between layers. The slab's free faces can set its gap. The melt's height is fixed by an assumed volume for each oxide, which the added thickness mostly repeats.", "note": "This is one small glass. Its step scatters from glass to glass by 0.6 to 1.2 V, depending on the layer, so only the mean of many is a prediction. A state's shares are as the DFT code divides it among the atoms, and another division would give other shares.", "zero_of_the_shifts": "The blank only adds HfO₂ to HfO₂, which should shift nothing, yet its vacuum step lies 0.26 ± 0.05 V from that of the stack with no layer, for an unknown cause. So the zero of these shifts is unsure by about that much, and those from the blank were mostly more negative than the measured ones.", "threshold_shift_of_all_cells_V": {"mean": 0.035, "standard_error": 0.071, "cells": 122, "mean_from_the_stack_with_no_layer": 0.296}, "r2SCAN": {"vacuum_step_hafnia_less_silica_eV": -3.062, "slab_gap_eV": 1.738, "highest_filled_state_shares": {"Si": 0.04, "O": 0.96, "Hf": 0.0, "Sn": 0.0, "Ga": 0.0}, "lowest_empty_state_shares": {"Si": 0.02, "O": 0.6, "Hf": 0.03, "Sn": 0.3, "Ga": 0.04}, "threshold_shift_V": 2.21, "largest_force_left_eV_per_angstrom": 0.851, "dopants": {"Ga": {"effective_coordination_number": 3.86, "oxygen_bond_angstrom": 1.862, "share_of_its_oxygens_on_Si": 0.56, "share_of_its_oxygens_on_Hf": 0.25}, "Sn": {"effective_coordination_number": 5.17, "oxygen_bond_angstrom": 2.046, "share_of_its_oxygens_on_Si": 0.31, "share_of_its_oxygens_on_Hf": 0.5}}, "Si_O_Si_bridges": 43, "oxygens_on_one_Si": 11, "O_O_bonds": 0}, "structure_from_the_learned_potentials": {"cell_angstrom": [10.5, 10.5, 29.0], "elements": "Si O Si O O O O O O Si O O O O Si Si O Si O Si O O O O Si O Si Si O O Si O O Si Si Si O O O Si O Si O O O Si Si Si Si O O O O O O O O O O O Si Si O O Si O O Si O O O O O O O Hf Hf O O Hf O O O Hf O O Hf O Hf O O Hf O Hf O O Hf Hf O O Hf O O Hf O O O O Hf Hf Hf O O O O O Hf O Hf O O O O O O O O Hf Hf O O O Hf Hf Hf O O O O O O Hf Hf O O O O O O O Sn O O Sn Sn O Ga O Ga Sn O O O Ga Ga O", "tags": "0001010000110101000111100111100111110110010100100001100100011101111000111121211111212121212121111122121121212222111221222221121112212212122212221111111111111111111111", "positions_angstrom": [[9.522, 5.212, 6.468], [1.116, 10.161, 7.678], [8.882, 2.516, 6.461], [0.942, 9.507, 12.751], [2.77, 6.05, 5.635], [8.52, 2.736, 12.688], [8.828, 3.955, 5.684], [6.67, 3.954, 9.034], [2.35, 8.626, 5.753], [1.227, 9.735, 6.088], [0.327, 7.031, 12.469], [8.974, 5.319, 12.61], [7.623, 1.512, 6.194], [4.615, 8.276, 10.134], [9.323, 7.994, 6.407], [3.491, 4.4, 9.179], [2.025, 3.406, 5.373], [4.542, 7.228, 8.918], [2.175, 1.933, 7.423], [3.713, 1.117, 10.769], [7.673, 1.657, 10.189], [0.787, 1.81, 9.633], [2.64, 2.12, 11.488], [5.944, 7.46, 8.1], [6.15, 8.318, 6.72], [3.616, 10.253, 11.629], [9.251, 6.91, 12.066], [10.011, 8.288, 9.542], [3.048, 0.571, 9.364], [8.635, 5.38, 7.835], [1.447, 2.0, 5.966], [7.11, 9.625, 10.702], [5.277, 1.547, 10.882], [0.718, 3.835, 16.027], [9.289, 3.84, 11.804], [1.446, 2.892, 10.711], [1.71, 0.561, 5.245], [4.436, 3.169, 9.478], [1.47, 10.458, 16.13], [3.375, 7.465, 6.203], [9.518, 6.581, 5.625], [8.583, 1.512, 13.799], [7.717, 8.217, 6.3], [4.26, 5.784, 9.566], [3.365, 7.484, 7.829], [2.111, 4.739, 6.349], [1.297, 8.215, 11.892], [8.258, 4.146, 8.81], [6.875, 0.624, 7.36], [3.033, 4.495, 7.644], [9.944, 7.774, 7.913], [5.275, 8.742, 12.771], [0.348, 3.418, 11.768], [5.924, 9.937, 6.812], [8.842, 2.826, 8.059], [9.544, 9.804, 9.973], [4.935, 7.755, 5.748], [0.576, 4.932, 6.847], [10.242, 9.147, 5.719], [1.005, 8.257, 10.256], [8.077, 0.11, 9.846], [6.026, 2.459, 9.652], [5.98, 1.523, 8.352], [9.148, 7.192, 10.455], [4.12, 8.756, 11.565], [8.918, 4.254, 10.295], [8.444, 6.224, 16.179], [1.67, 0.915, 8.576], [10.326, 1.927, 6.089], [8.086, 10.448, 8.205], [2.093, 4.207, 10.007], [2.885, 7.821, 12.076], [4.634, 5.266, 16.257], [8.331, 6.405, 20.003], [1.401, 4.72, 23.75], [1.133, 10.494, 18.102], [8.406, 6.165, 22.22], [10.01, 1.17, 18.115], [8.014, 9.9, 16.171], [10.154, 7.791, 19.59], [8.343, 1.187, 20.097], [1.375, 1.159, 20.013], [6.649, 2.329, 21.744], [10.191, 2.575, 19.562], [1.394, 2.276, 23.687], [5.876, 7.978, 15.203], [3.15, 3.572, 23.326], [1.576, 8.942, 19.359], [6.651, 3.579, 23.331], [1.796, 2.711, 15.58], [4.904, 9.97, 23.747], [3.229, 2.447, 19.591], [10.148, 7.572, 21.729], [3.232, 7.843, 19.712], [8.403, 8.95, 19.986], [5.073, 2.355, 15.722], [8.372, 10.326, 18.444], [7.316, 7.97, 16.386], [6.654, 10.299, 21.933], [8.407, 9.977, 23.744], [6.613, 2.467, 19.526], [3.154, 5.043, 21.935], [5.042, 3.73, 19.73], [6.548, 7.899, 19.683], [10.15, 10.298, 21.923], [6.908, 1.281, 17.914], [3.149, 2.322, 21.739], [6.628, 6.586, 18.042], [4.904, 0.913, 22.224], [10.154, 8.826, 23.313], [1.402, 0.91, 22.212], [10.143, 2.326, 21.733], [6.854, 4.66, 14.424], [2.916, 1.203, 17.951], [1.565, 5.248, 16.283], [8.402, 2.284, 23.696], [4.904, 6.161, 22.223], [6.812, 9.033, 18.046], [3.155, 8.824, 23.317], [6.664, 7.577, 21.738], [3.157, 7.57, 21.734], [3.156, 10.295, 21.926], [4.898, 4.722, 23.755], [1.406, 6.485, 20.138], [9.989, 9.11, 18.013], [1.403, 7.529, 23.682], [4.922, 1.299, 20.106], [1.523, 5.211, 18.443], [8.32, 5.332, 18.209], [8.414, 7.533, 23.695], [6.653, 5.049, 21.941], [10.064, 4.065, 14.94], [8.402, 0.917, 22.218], [1.403, 6.156, 22.216], [4.826, 5.205, 18.324], [4.897, 2.279, 23.7], [8.459, 3.698, 19.443], [4.909, 7.53, 23.693], [8.403, 4.727, 23.751], [10.153, 5.043, 21.93], [4.958, 6.388, 20.095], [6.659, 8.827, 23.323], [10.149, 3.573, 23.322], [1.405, 9.97, 23.737], [2.927, 7.763, 15.165], [0.092, 3.734, 17.588], [7.896, 2.137, 15.169], [10.086, 1.024, 14.022], [1.337, 3.726, 19.869], [6.613, 4.053, 17.636], [3.107, 5.752, 14.868], [8.237, 7.846, 12.903], [3.048, 0.268, 14.208], [4.268, 9.039, 14.621], [3.237, 1.348, 15.948], [4.825, 8.928, 19.749], [5.922, 4.022, 15.789], [10.177, 6.268, 18.277], [7.18, 9.3, 12.463], [6.602, 0.875, 15.944], [4.848, 10.358, 16.043], [3.174, 3.951, 18.188], [3.174, 6.541, 18.2], [8.564, 5.026, 14.684], [1.093, 0.037, 14.231], [7.474, 0.3, 13.496]]}, "structure_after_r2SCAN": {"cell_angstrom": [10.5, 10.5, 29.0], "elements": "Si O Si O O O O O O Si O O O O Si Si O Si O Si O O O O Si O Si Si O O Si O O Si Si Si O O O Si O Si O O O Si Si Si Si O O O O O O O O O O O Si Si O O Si O O Si O O O O O O O Hf Hf O O Hf O O O Hf O O Hf O Hf O O Hf O Hf O O Hf Hf O O Hf O O Hf O O O O Hf Hf Hf O O O O O Hf O Hf O O O O O O O O Hf Hf O O O Hf Hf Hf O O O O O O Hf Hf O O O O O O O Sn O O Sn Sn O Ga O Ga Sn O O O Ga Ga O", "tags": "0001010000110101000111100111100111110110010100100001100100011101111000111121211111212121212121111122121121212222111221222221121112212212122212221111111111111111111111", "positions_angstrom": [[9.522, 5.212, 6.468], [1.116, 10.161, 7.678], [8.882, 2.516, 6.461], [0.822, 9.567, 12.58], [2.77, 6.05, 5.635], [8.452, 2.808, 12.681], [8.828, 3.955, 5.684], [6.67, 3.954, 9.034], [2.35, 8.626, 5.753], [1.227, 9.735, 6.088], [0.316, 7.069, 12.448], [9.005, 5.32, 12.564], [7.623, 1.512, 6.194], [4.605, 8.306, 10.1], [9.323, 7.994, 6.407], [3.474, 4.412, 9.173], [2.025, 3.406, 5.373], [4.542, 7.228, 8.918], [2.175, 1.933, 7.423], [3.765, 1.201, 10.734], [7.749, 1.664, 10.217], [0.79, 1.798, 9.644], [2.665, 2.15, 11.493], [5.944, 7.46, 8.1], [6.15, 8.318, 6.72], [3.756, 10.335, 11.614], [9.251, 6.919, 12.023], [10.02, 8.291, 9.504], [3.056, 0.591, 9.38], [8.635, 5.38, 7.835], [1.447, 2.0, 5.966], [7.108, 9.632, 10.661], [5.325, 1.634, 10.909], [0.779, 3.588, 15.746], [9.303, 3.827, 11.748], [1.456, 2.883, 10.696], [1.71, 0.561, 5.245], [4.41, 3.168, 9.463], [1.378, 10.216, 15.904], [3.375, 7.465, 6.203], [9.518, 6.581, 5.625], [8.458, 1.555, 13.723], [7.717, 8.217, 6.3], [4.247, 5.794, 9.593], [3.365, 7.484, 7.829], [2.111, 4.739, 6.349], [1.263, 8.244, 11.82], [8.258, 4.146, 8.81], [6.875, 0.624, 7.36], [3.033, 4.495, 7.644], [9.944, 7.774, 7.913], [5.274, 8.67, 12.75], [0.335, 3.357, 11.771], [5.924, 9.937, 6.812], [8.842, 2.826, 8.059], [9.56, 9.79, 9.972], [4.935, 7.755, 5.748], [0.576, 4.932, 6.847], [10.242, 9.147, 5.719], [1.027, 8.22, 10.202], [8.112, 0.139, 9.834], [6.014, 2.488, 9.622], [5.98, 1.523, 8.352], [9.147, 7.202, 10.43], [4.145, 8.827, 11.499], [8.933, 4.281, 10.278], [8.415, 6.041, 16.022], [1.67, 0.915, 8.576], [10.326, 1.927, 6.089], [8.086, 10.448, 8.205], [2.075, 4.216, 10.014], [2.882, 7.971, 12.12], [4.636, 4.635, 16.065], [8.285, 6.013, 19.721], [1.404, 4.32, 23.478], [1.135, 10.143, 17.861], [8.409, 5.764, 21.948], [9.996, 0.789, 17.86], [7.7, 9.282, 15.607], [10.198, 7.435, 19.314], [8.33, 0.764, 19.81], [1.397, 0.767, 19.736], [6.652, 1.929, 21.472], [10.175, 2.168, 19.326], [1.397, 1.876, 23.416], [5.124, 7.219, 15.256], [3.153, 3.172, 23.055], [1.605, 8.547, 19.078], [6.654, 3.179, 23.059], [1.809, 2.447, 15.255], [4.907, 9.57, 23.475], [3.258, 2.03, 19.369], [10.151, 7.172, 21.457], [3.276, 7.472, 19.447], [8.422, 8.555, 19.71], [5.082, 1.974, 15.463], [8.387, 9.9, 18.175], [6.944, 7.486, 16.053], [6.657, 9.899, 21.662], [8.41, 9.576, 23.473], [6.634, 1.981, 19.226], [3.157, 4.643, 21.663], [5.112, 3.303, 19.549], [6.562, 7.487, 19.422], [10.154, 9.898, 21.651], [6.923, 0.79, 17.585], [3.152, 1.922, 21.467], [6.537, 6.138, 17.792], [4.907, 0.513, 21.953], [10.157, 8.425, 23.041], [1.405, 0.51, 21.94], [10.146, 1.926, 21.461], [6.85, 4.625, 14.334], [2.915, 0.885, 17.68], [1.676, 4.97, 16.072], [8.405, 1.884, 23.424], [4.907, 5.761, 21.952], [6.875, 8.554, 17.742], [3.158, 8.424, 23.045], [6.667, 7.177, 21.466], [3.16, 7.17, 21.462], [3.159, 9.895, 21.654], [4.901, 4.322, 23.483], [1.486, 6.106, 19.846], [10.019, 8.744, 17.737], [1.406, 7.128, 23.41], [4.93, 0.876, 19.805], [1.497, 4.776, 18.264], [8.331, 4.972, 17.977], [8.417, 7.133, 23.423], [6.656, 4.649, 21.669], [10.074, 3.922, 14.763], [8.405, 0.517, 21.946], [1.406, 5.756, 21.944], [4.938, 4.702, 18.156], [4.9, 1.879, 23.429], [8.497, 3.299, 19.162], [4.912, 7.129, 23.421], [8.406, 4.327, 23.48], [10.156, 4.643, 21.659], [4.894, 5.985, 19.817], [6.662, 8.426, 23.051], [10.152, 3.173, 23.051], [1.408, 9.57, 23.466], [2.533, 7.588, 14.867], [0.188, 3.385, 17.306], [7.719, 2.08, 15.134], [9.901, 0.964, 14.017], [1.282, 3.337, 19.66], [6.638, 3.604, 17.441], [3.356, 6.066, 15.735], [8.174, 7.796, 12.872], [2.934, 0.104, 14.018], [3.99, 8.829, 14.35], [3.245, 1.112, 15.717], [4.859, 8.536, 19.455], [6.138, 3.518, 15.534], [10.189, 5.874, 18.066], [7.176, 9.285, 12.386], [6.553, 0.458, 15.575], [4.775, 9.964, 15.786], [3.188, 3.613, 18.061], [3.246, 6.25, 17.755], [8.603, 4.925, 14.474], [0.942, 0.011, 14.08], [7.295, 0.348, 13.451]]}, "run_times": ["melt and quench of 2 cells with the learned potential PET-MAD, 64 runs (166 atoms): 2,485 to 5,979 s each on 4 vCPUs (AMD EPYC, Intel Xeon).", "r²SCAN relaxation, 128 runs (166 atoms): 150 to 1,558 s each on 16 vCPUs (AMD EPYC, Intel Xeon).", "HSE06 single point, 4 runs (166 atoms): 434 to 637 s each on 16 vCPUs (AMD EPYC)."]}